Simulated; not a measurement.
{"formula": "Pb7Bi4Se13", "space_group": "C2/m", "property": "the gap in a hybrid that is tuned to an exact condition in this crystal", "method": {"name": "an optimally tuned hybrid, starting from the crystal as relaxed in r²SCAN+rVV10", "program": "Our DFT code; Quantum ESPRESSO 7.5 and the patched development version 8.0dev_s227 for the tuning; Wannier90 4.0.3", "run_in": "an optimally tuned hybrid", "in_general": "It is a PBE-based variant of Wing et al.'s hybrid (arXiv:2012.03278). Exact exchange has a share 1/ε∞ at long range. At short range it is tuned until removing an electron from a valence Wannier function costs its level's depth. Elements beyond Ni bring spin–orbit coupling. On 16 simple solids' measured cells, ours missed measured gaps by 0.13 eV on average, 0.4 at worst, allowing for omitted zero-point motion. Quantum ESPRESSO gives the energies, Wannier90 the function, pydefect the images' term and our DFT code the bands. Our own scripts find the share and the function's level and spread, and take spin–orbit coupling and off-mesh edges from a simpler hybrid.", "caveats": ["The real crystal has Pb and Bi partly mixed. This is an ordered model of it."]}, "notes": ["The crystal as relaxed in r²SCAN+rVV10 was calculated, with no atom moved, in a hybrid based on PBE whose share of exact exchange changes smoothly with the distance between electrons, from one value to another, and is half-way at 1.3 Å. That distance, set by a range parameter of 0.2 per bohr, is held fixed. Quantum ESPRESSO and Wannier90 tuned the share, and our DFT code gave the bands.", "The share at short range was tuned on a Wannier function of the topmost isolated valence bands (39 per formula unit), the one whose mean level was highest in a first trial. Its centre is at Se, and its spread is 3.76 Å².", "None of the solids behind this hybrid's stated error has an element beyond Ba, so its error here may be larger."], "caution": "Some of these results are doubtful; see the notes after them.", "structure": {"cell": {"a": 14.072, "b": 4.229, "c": 23.654, "beta": 96.79}, "sites": [["Pb", "2a", 0, 0, 0], ["Pb", "4i", 0.1472, 0, 0.5414], ["Pb", "4i", 0.2611, 0, 0.2844], ["Pb", "4i", 0.4799, 0, 0.163], ["Bi", "4i", 0.2571, 0, 0.9138], ["Bi", "4i", 0.4407, 0, 0.6234], ["Se", "2d", 0, 0.5, 0.5], ["Se", "4i", 0.0784, 0, 0.6518], ["Se", "4i", 0.1207, 0, 0.1178], ["Se", "4i", 0.1514, 0, 0.8071], ["Se", "4i", 0.2082, 0, 0.408], ["Se", "4i", 0.3672, 0, 0.0402], ["Se", "4i", 0.3834, 0, 0.7314]], "relaxed_in": "r²SCAN+rVV10", "starting_structure": "a calculated one from the Materials Project"}, "values": {"band_gap_by_the_optimally_tuned_hybrid_in_eV": null, "excess_of_the_least_direct_gap_over_the_band_gap_by_the_optimally_tuned_hybrid_in_eV": null, "tuned_share_of_exact_exchange_at_short_range_in_%": 25.4, "spread_of_the_Wannier_function_that_it's_tuned_on_in_Å²": 3.76}, "notes_on_the_results": {"notes": ["At long range the share is 6.2%, the inverse of the electronic permittivity, which by perturbation theory in r²SCAN is 16.1, the mean of the principal values 13.4, 16.7 and 18.3.", "In exact theory, taking an electron out of the highest filled level costs just that level's depth. A solid's bands are too spread out to show whether a hybrid obeys this, so it is asked of the function. In a cell of 120 atoms, with 0.06 eV added for the hole's periodic images, taking the electron out cost 0.06 eV more than the depth at a share of 22%, and 0.01 eV less than the depth at a share of 26%. A straight line through those gives the tuned share, 25.4%. An error of a tenth in the images' term would move that by 0.4 points.", "Band gap in the tuned hybrid, without spin–orbit coupling: 0.94 eV, direct, at the zone-boundary point k = (1, 0, −0.5). Here k is in the reciprocal axes of the conventional cell.", "The gap with the coupling isn't given. The coupling leaves r²SCAN with a gap of only 0.22 eV, so this calculation can't rule out that it inverts the bands, which this hybrid would misjudge."]}, "run_times": {"this_calculation": ["Our DFT code, r²SCAN DFPT permittivity and Born charges with their ground state (24 atoms, 80 k-points, further k-points of its own for the field's response): 9.3 min on 16 vCPUs (Intel Xeon).", "pydefect, image-charge correction: 2 s on 4 vCPUs (AMD EPYC).", "Our DFT code, PBE-based global hybrid single point (24 atoms, 20 k-points): 3.6 min on 32 vCPUs (AMD EPYC).", "Our DFT code, PBE-based global hybrid single point with band energies (24 atoms, 20 k-points, bands at 7 k-points): 6.5 min on 32 vCPUs (AMD EPYC).", "Our DFT code, range-separated hybrid single point (24 atoms, 20 k-points): 3.5 min on 32 vCPUs (AMD EPYC).", "Our DFT code, r²SCAN+SOC single point with band energies (24 atoms, 24 k-points, with a search for the band edges over many further k-points): 54 s on 16 vCPUs (AMD EPYC)."]}}